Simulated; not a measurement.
{"film": "amorphous InGaZnO₄", "defect": "one H in an oxygen vacancy", "method": "Plane-wave PAW DFT in VASP 6.6.1, with the potentials In_d, Ga_d_GW, Zn, O and H, at 450 eV, in a periodic amorphous cell of about 72 metal atoms, made self-consistent at the one k-point (¼, ¼, ¼). Each run begins with a rough one in PBEsol, which in a charged cell gives a BRMIX warning, as it starts from neutral atoms. Every run is a single point at a structure that r²SCAN relaxed in our DFT code, in a cell that a learned potential had quenched. A defect's structure is a minimum from a search about one site. It needn't be the lowest there, nor its charge the stable one. The cell has one defect for about 100 O, and a uniform background cancels any charge. Its O are matched to the perfect film's by the least movement, which also names any vacant site, and a distance from the defect is from the nearest of that site and its H. r²SCAN and LAK are meta-GGAs, and HSE06 is a screened hybrid. A quadrupole coupling, as NMR sees it, is C_Q = eQV_zz/h, where V_zz is the largest principal value in size of the electric field gradient at the nucleus, with the atoms at rest and no spin. η is that tensor's asymmetry, from 0 to 1, and near 1 the sign of C_Q means little. Q is 2.85783 for ²H, −25.58 for ¹⁷O, 772 for ¹¹⁵In, 107 for ⁷¹Ga and 122 for ⁶⁷Zn, in mb (Pyykkö, Mol. Phys. 116, 1328, 2018), the last good to 8%. The cores are frozen, so their polarisation is left out. The atoms described are any H, any hydroxyl's O, the nearest metal to any H on metal and, where electrons are trapped, the nearby metal or pair of metals whose spheres gain most s electrons in r²SCAN. Beside an H, those must also match the metals that hold the electrons in our DFT code. If that leaves no O or no metal, the most changed one is added, which is that within 4 Å whose 1s level the defect moves most, up or down. In, Ga and Zn count as bonded to O within 2.65, 2.35 and 2.5 Å, and to H within 2.45, 2.2 and 2.25, and H to O within 1.3.", "film's_making": "The film is modelled by 8 cubic, periodic and stoichiometric cells of 168 atoms, with no surface and no hydrogen of their own. A learned potential cooled each from a melt, at 10 K/ps from 1,900 to 700 K, at no pressure. r²SCAN relaxed the cells to zero pressure, though a cube keeps a shear stress of about 1 GPa, and aged them: it put a vacancy (neutral, and +2) or a proton at each O, or a hydride beside each metal atom, relaxed, undid that and relaxed again, and kept any form that was over 0.04 eV lower with no O–O or metal–metal bond. A wider search can still find lower ones. A sputtered or ALD film isn't made so, and its structure may differ.", "known_errors": "Against PySCF's r²SCAN with all electrons in 11 small molecules, the gradients at In, Ga and Zn were on average 10 to 12% too small with the usual potentials, and 2 to 4% with semicore ones, which free the next s and p shells. With either they were about 4% too small at O, and 3% too large at H. In four cells of amorphous InGaZnO₄, semicore potentials raised In's by 10%, Ga's by 9% and Zn's by 4%. No value here is corrected for that. In five defects' cells with the usual potentials, a cutoff of 600 eV or four k-points moved an element's in r²SCAN by under 1% on average. No larger cell was tried, and no second code has repeated a film.", "lab_check": "Against seven measured couplings of Zn, Ga and O in crystalline oxides and hydroxides, r²SCAN's median miss was 20%, which misses our bar of 15%, LAK's 20% and HSE06's 18%. r²SCAN's were 20 to 26% too small at three Ga, 43% at the one Zn, and up to 17% too large at three O. With semicore potentials, which we tried afterwards, its median miss was 18%. We found none at In or H, or in a film.", "series": "Quadrupole couplings: single H atoms in oxygen vacancies in amorphous InGaZnO₄", "cell": {"name": "cell 6, site 131", "atoms_with_no_defect": "In24 Ga24 Zn24 O96", "side_Å": 12.75, "film's_density_g/cm³": 5.84}, "charge": "−1", "hydrogen_is": "H on metal", "metals_about_the_vacant_site_in_the_perfect_film": "InGaZn2", "atoms_within_4_Å_of_the_defect_or_described_below,_by_their_numbers_in_this_cell,_xyz_in_Å": "the vacant site: 0.12 0.16 0.29; H 167: 0.00 0.00 0.00; Ga 47: 0.35 1.43 -0.79; Zn 59: -1.29 -1.13 0.76; O 100: 0.33 2.39 0.78; Zn 66: -0.06 1.42 2.35; O 87: 0.03 0.47 -2.53; O 120: -1.56 0.26 2.29; O 74: -2.32 -0.67 -1.02; O 123: 1.99 -1.37 -1.44; Ga 25: -1.09 -0.94 -2.42; O 138: 2.02 -1.04 2.26; In 5: 2.92 -1.15 0.36; O 122: 2.02 1.91 -1.52; O 142: -1.19 2.60 -1.36; Zn 52: -2.72 1.23 -1.22; In 9: 0.75 -2.74 2.04; O 159: 1.69 1.56 3.24; O 85: 3.70 0.77 0.47; O 77: -0.55 -2.71 -2.38; In 17: 2.10 0.08 -2.98; Zn 60: -3.24 1.10 1.98; Zn 65: -1.61 -1.44 3.38; O 130: -2.88 -2.07 1.67; Zn 51: 1.43 -3.22 -1.77; O 99: 1.59 -3.62 0.20; Zn 49: 3.40 1.18 2.34", "about_this_form": ["A wider search in r²SCAN has since found a lower form at this site and charge.", "In r²SCAN this form's highest filled level lies over the conduction edge or within 0.3 eV of it, so in a larger cell the band may take its electrons.", "Its H is bonded as at charge +1, and metals nearby trap the two further electrons. Except in Ga-rich films with no In, such forms nearly always lie over their site's form at +1 in HSE06, even with the Fermi level at the conduction edge."], "nuclei": [{"nucleus": "²H of atom 167", "is": "an H on metal", "neighbours_(and_how_many_O_each_metal_has)": "Ga at 1.67 Å (4 O), Zn at 1.87 Å (3 O); nearest O at 2.54 and 2.58 Å", "C_Q_MHz": {"r²SCAN": 0.063, "LAK": 0.065, "HSE06": 0.066}, "η": {"r²SCAN": 0.07, "LAK": 0.06, "HSE06": 0.07}}, {"nucleus": "¹⁷O of atom 100", "is": "the most changed O within 4 Å", "neighbours_(and_how_many_O_each_metal_has)": "Ga at 1.84 Å (4 O), Zn at 1.89 Å (4 O), Zn at 1.89 Å (4 O)", "from_the_defect_Å": 2.3, "in_the_perfect_film": "Ga at 1.96 Å (5 O), Zn at 1.96 Å (4 O), Ga at 2.02 Å (5 O), Zn at 2.09 Å (5 O)", "moved_from_there_Å": 0.66, "in_the_perfect_film_in_r²SCAN": {"C_Q_MHz": 4.0, "η": 0.41}, "C_Q_MHz": {"r²SCAN": -3.72, "LAK": -3.42, "HSE06": 3.92}, "η": {"r²SCAN": 1.0, "LAK": 0.97, "HSE06": 0.99}}, {"nucleus": "⁷¹Ga of atom 47", "is": "the nearest metal to an H on metal", "neighbours": "O at 1.84, 1.88, 2.01 and 2.02 Å; H at 1.67 Å; nearest metal Zn at 3.11 Å", "from_the_defect_Å": 1.67, "in_the_perfect_film": "O at 1.85, 1.86, 1.92, 1.98 and 2.02 Å; nearest metal Zn at 2.93 Å", "moved_from_there_Å": 0.22, "in_the_perfect_film_in_r²SCAN": {"C_Q_MHz": -8.2, "η": 0.46}, "C_Q_MHz": {"r²SCAN": 22.5, "LAK": 22.7, "HSE06": 23.3}, "η": {"r²SCAN": 0.43, "LAK": 0.4, "HSE06": 0.45}}, {"nucleus": "¹¹⁵In of atom 9", "is": "a metal with a share of the trapped electrons", "neighbours": "O at 2.13, 2.21, 2.32 and 2.35 Å; nearest metal Zn at 2.89 Å", "from_the_defect_Å": 3.44, "in_the_perfect_film": "O at 2.05, 2.12, 2.19, 2.24, 2.26 and 2.28 Å; nearest metal Ga at 3.07 Å", "moved_from_there_Å": 0.81, "s_electrons_gained_in_r²SCAN": 0.16, "in_the_perfect_film_in_r²SCAN": {"C_Q_MHz": 202, "η": 0.73}, "C_Q_MHz": {"r²SCAN": -178, "LAK": -193, "HSE06": -203}, "η": {"r²SCAN": 0.59, "LAK": 0.51, "HSE06": 0.52}}], "other_atoms_within_4_Å": {"columns": "the atom (and its neighbours), its distance from the defect in Å, C_Q in MHz in the perfect film in r²SCAN, the same here in r²SCAN, LAK and HSE06, and η here in r²SCAN", "rows": ["Zn 59 (3 O and 1 H, was 4 O) 1.87 39.7 8.7 8.7 8.4 0.91", "Zn 66 (4 O, was 5 O) 2.42 -18.5 29.6 30.1 30.4 0.53", "O 87 (InGa2) 2.57 4.33 4.23 4.00 4.41 0.55", "O 120 (Zn4) 2.61 2.79 2.56 2.42 2.58 0.52", "O 74 (GaZn3) 2.62 1.91 -1.61 -1.59 -1.68 0.98", "O 123 (In2Zn) 2.81 5.43 5.35 -5.05 5.59 0.98", "Ga 25 (4 O) 2.82 -18.4 -16.8 -16.8 -17.5 0.56", "O 138 (In3) 2.99 4.42 5.34 4.91 5.61 0.83", "In 5 (4 O, was 5 O) 3.09 294 -199 -198 -215 0.83", "O 122 (In2Ga2) 3.16 3.35 2.85 2.69 2.94 0.69", "O 142 (InGa2Zn) 3.17 1.11 -2.31 -2.23 -2.38 0.62", "Zn 52 (4 O) 3.22 -20.4 21.5 21.8 21.9 0.80", "O 159 (InGaZn2) 3.62 1.46 2.79 2.69 2.84 0.21", "O 85 (In2GaZn, was InGaZn) 3.64 4.94 2.90 2.70 3.01 0.81", "O 77 (InGa2Zn) 3.65 -2.36 -2.63 -2.49 -2.76 0.27", "In 17 (6 O) 3.65 175 183 181 191 0.66", "Zn 60 (4 O) 3.87 20.4 21.2 21.7 22.0 0.77", "Zn 65 (5 O) 3.88 13.1 8.7 8.5 8.5 0.74", "O 130 (InGaZn2) 3.92 -3.34 3.38 3.08 3.57 0.56", "Zn 51 (5 O) 3.95 28.9 15.7 15.9 15.8 0.57", "O 99 (In2GaZn, was In3GaZn) 3.96 1.03 1.77 1.70 1.85 0.72", "Zn 49 (4 O) 4.00 25.5 19.0 19.3 19.1 0.92"]}, "run_times": ["r²SCAN ground state, with core levels and field gradients, in VASP, 2 runs (168 atoms): 497 to 766 s each on 16 vCPUs (AMD EPYC, Intel Xeon).", "LAK ground state, with core levels and field gradients, in VASP (168 atoms): 638 s on 16 vCPUs (Intel Xeon).", "HSE06 ground state, with core levels and field gradients, in VASP (168 atoms): 3,726 s on 16 vCPUs (AMD EPYC)."]}